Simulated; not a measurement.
{"formula": "BaCaHfSnO6", "space_group": "F-43m", "property": "elastic stiffness", "method": {"name": "r²SCAN, from the stresses under small strains with the atoms relaxed, at 0 K", "program": "dft", "known_error": "In our tests of r²SCAN on semiconductors and insulators without moments, the bulk modulus was typically 6% from the measured one (167 crystals), and the shear modulus 4%, mostly too high (57)."}, "notes": ["The values leave out spin–orbit coupling.", "The remaining notes are on the crystal's structure and ground state.", "The gap in r²SCAN is typically 20 to 30% too narrow, by our tests."], "caution": "Some of these results are doubtful; see the notes after them.", "values": {"bulk_modulus_GPa": null, "shear_modulus_GPa": null, "young_modulus_GPa": null, "poisson_ratio": null, "elastically_stable": null, "elastic_constants_GPa": null, "density_g_per_cm3": 6.86}, "structure": {"cell": {"a": 8.205}, "sites": [["Ba", "4a", 0, 0, 0], ["Ca", "4b", 0.5, 0.5, 0.5], ["Hf", "4c", 0.25, 0.25, 0.25], ["Sn", "4d", 0.75, 0.75, 0.75], ["O", "24g", -0.0009, 0.25, 0.25]], "relaxed_in": "r²SCAN", "starting_structure": "a calculated one from the Alexandria database"}, "ground_state": {"method": "r²SCAN", "program": "dft", "energy_above_hull_meV_per_atom": 90, "magnetic_order": "none"}, "notes_on_the_results": {"notes": ["A strain of about 1% moves atoms by up to 0.46 Å, and that cell ends about 12 meV per atom below the relaxed crystal. So the crystal is unstable, or only a small barrier keeps it from a lower structure, and there are no reliable elastic constants. Atoms of the site Ca move furthest, one of them roughly along b, under the strain ε₂ = +1%, ε₅ = +1.5%.", "A linear fit to the stresses all the same gives, in GPa, C₁₁ = 305, C₁₂ = 87.4, C₄₄ = 84.4 (atoms relaxed under strains of about 1%). Hill's mean of those gives a bulk modulus of 160 GPa and a shear modulus of 93.5 GPa. These numbers may be far off, and don't count as results.", "That fit includes the lower structure's stress, so its numbers aren't this crystal's."]}, "run_times": {"this_property": ["r²SCAN relaxation in a fixed cell for the elastic constants, 2 runs (10 atoms, 5×5×5 k-mesh, 9 steps): 36 to 37 s each on 4 vCPUs (AMD EPYC)."]}}